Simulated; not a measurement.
{"formula": "Hf4ON", "space_group": "I4_1md", "property": "electric field gradients and quadrupole couplings", "method": {"name": "r²SCAN", "program": "dft", "known_error": "In our tests on 74 crystals, 83 quadrupole couplings of various elements lay typically 10% from the measured ones, and within 25% four times in five, though small ones can be far off."}, "notes": ["The gradients are for atoms at rest. Vzz is the tensor's principal value of largest size. A coupling is the size of eQVzz/h, for the isotope's tabulated quadrupole moment Q (Stone, IAEA, INDC(NDS)-0833, 2021). A site's number counts its element's sites in the structure's order.", "Spin–orbit coupling is left out, which can move the gradients at and beside Hf. In our tests it moved some heavy elements' by next to nothing, and Bi's in Bi₂Se₃ by over half."], "caution": "Some of these results are doubtful; see the notes after them.", "structure": {"cell": {"a": 7.535, "c": 6.496}, "sites": [["Hf", "8b", 0, 0.2077, 0], ["Hf", "8b", 0, 0.2086, 0.4908], ["O", "4a", 0, 0, 0.7452], ["N", "4a", 0, 0, 0.2448]], "relaxed_in": "r²SCAN", "starting_structure": "a calculated one from the Alexandria database"}, "values": {"sites": {"Hf1": {"Vzz_1e21_V_per_m2": -14.4, "asymmetry": 0.09, "isotope": "177Hf", "quadrupole_coupling_size_MHz": 1173, "highest_NQR_line_MHz": 251}, "Hf2": {"Vzz_1e21_V_per_m2": -19.9, "asymmetry": 0.59, "isotope": "177Hf", "quadrupole_coupling_size_MHz": 1622, "highest_NQR_line_MHz": 335}, "O": {"Vzz_1e21_V_per_m2": 1.65, "asymmetry": 0.38, "isotope": "17O", "quadrupole_coupling_size_MHz": 1.02, "highest_NQR_line_MHz": 0.298}, "N": {"Vzz_1e21_V_per_m2": 0.85, "asymmetry": 0.05, "Vzz_axis": "along c", "isotope": "14N", "quadrupole_coupling_size_MHz": 0.422, "highest_NQR_line_MHz": 0.322}}}, "ground_state": {"method": "r²SCAN", "program": "dft", "energy_above_hull_meV_per_atom": 80, "magnetic_order": "none"}, "notes_on_the_results": {"notes": ["By Löwdin's projections, N's p orbital along the axis of Vzz holds 1.38 electrons, and the two across it 1.40 each on average. These counts move charge from anions to cations, so they compare only between sites with like neighbours, and to about 0.03 electron. In our tests an imbalance of under 0.2 electron followed the gradient poorly.", "At Hf1, Hf2 and O, a coarser mesh of k-points may change the gradient by up to a quarter, or by 0.04 × 10²¹ V/m² where it is small."]}, "run_times": {"this_property": ["r²SCAN single point with electric field gradients (12 atoms, 10×10×10 k-mesh): 30 s on 16 vCPUs (Intel Xeon).", "r²SCAN single point with electric field gradients (12 atoms, 8×8×8 k-mesh): 47 s on 4 vCPUs (Intel Xeon).", "r²SCAN single point (12 atoms, 8×8×8 k-mesh): 66 s on 4 vCPUs (Intel Xeon).", "Together these used 16 vCPU-minutes."]}}